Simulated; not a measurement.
{"formula": "GaAl3P4", "space_group": "P-43m", "property": "point defect", "of": {"defect": "Mg on Ga's site"}, "method": {"name": "r²SCAN supercell at one k-point, searched from several starting structures in PBEsol, corrected for its size, and set against HSE06's band edges, with the energies of the states that are stable or nearly so from a larger supercell of 96 atoms", "program": "VASP 6.6.1, with our DFT code for the band edges and the permittivity, and pydefect 0.10.1 for the correction", "known_error": "Twenty-four acceptors' levels were 0.26 eV from measured ones on average, and mostly too deep; formation energies were 0.5 eV off for Schottky and Frenkel pairs, nearly all in halides, and a like calculation of neutral oxygen vacancies was 0.8 eV off; those tests had no larger supercell, with which 21 acceptors' error fell from 0.22 to 0.16 eV."}, "notes": ["Only the nearest neighbours are listed, so longer bonds may be left out.", "The remaining notes are on the crystal's structure and ground state.", "The gap in r²SCAN is typically 20 to 30% too narrow, by our tests."], "caution": "Some of these results are doubtful; see the notes after them.", "structure": {"cell": {"a": 5.474}, "sites": [["Ga", "1a", 0, 0, 0], ["Al", "3c", 0, 0.5, 0.5], ["P", "4e", 0.2502, 0.2502, 0.2502]], "relaxed_in": "r²SCAN", "starting_structure": "an ordered model of a disordered alloy, made by putting other elements into a structure from the Materials Project or the Crystallography Open Database and relaxing it with the learned potential PET-OMat"}, "values": {"host_band_gap_eV": 2.31, "stable_charges": [0, -1], "transition_levels": [{"charges": "0/-1", "above_valence_band_eV": 0.12, "below_conduction_band_eV": 2.19, "kind": "shallow acceptor"}], "formation_energy_with_fermi_level_at_valence_band_top_eV": {"0": 1.66, "-1": 1.78}, "formation_energy_with_fermi_level_in_mid_gap_eV": 0.62, "growth_for_these_energies": {"favours_the_defect": "most", "chemical_potentials_from_elements_at_0_K_eV": {"Mg": -1.25, "Ga": -0.86}, "in_equilibrium_with": ["solid AlP from the Materials Project", "solid Mg₃P₂ from the Materials Project", "solid MgP₄ from the Materials Project"]}}, "ground_state": {"method": "r²SCAN", "program": "our DFT code", "energy_above_hull_meV_per_atom": 3, "magnetic_order": "none"}, "notes_on_the_results": {"notes": ["Charges from +3 to −1 were calculated, in a supercell of 48 atoms whose images lie 9.5 Å apart. There, at one mean-value k-point, away from Γ, VASP relaxed 13 defect structures with PBEsol, and then, with r²SCAN, the best at each charge that the defect held. A relaxation stops, often at its first step in the second functional, once it is predicted to gain under 4 meV more in the first or 8 meV in the second, and that gain is counted. One that runs out of steps may have up to 50 meV left. The size correction (after Kumagai and Oba) uses a static permittivity of 10.0.", "Aligned by the mean electrostatic potential, HSE06's valence-band top lies 0.30 eV below r²SCAN's, and its conduction-band bottom 0.07 eV above r²SCAN's, whose gap is 1.94 eV with the supercell's settings. Unless it is said below, a deep level stays put while those edges move, so its depth changes by that edge's shift.", "With r²SCAN, VASP also relaxed the states that are stable or nearly so in a larger supercell, of 96 atoms whose images lie 13.4 Å apart, and corrected them likewise. That changed their energies by +0.02 eV at −1. The results include those changes, while the structures and any other state's energy are the first cell's. Counting from the valence-band top, the first cell alone gave (0/−1) shallow, about 0.12 eV from the valence-band top by a hydrogen-like model.", "The level (0/−1) is shallow: no deeper state of its hole was found by a search that began in PBEsol, and a hydrogen-like model with a calculated band mass of 0.87 free-electron masses binds it by roughly 0.12 eV.", "At a charge of −1, it has 4 P at 2.47 Å, where Ga had 4 P at 2.37 Å.", "These energies put the crystal 3 meV per atom above its competing phases of other formulas, which is within the functional's error, so it is taken as level with them, which narrows the chemical potentials' range or fixes them.", "With the Fermi level at the valence-band top, the formation energy is 3.49 eV at a charge of +2 and 2.80 eV at +1. By these runs those charges are never stable, and in a larger cell the defect may not keep them.", "With the Fermi level less than 0.53 eV below the conduction-band bottom its energy is below zero, so it would form until it had pushed the Fermi level back."]}, "run_times": {"this_property": ["Our DFT code, r²SCAN single point (8 atoms, 54 k-points): 3 s on 4 vCPUs (AMD EPYC 9R45).", "Our DFT code, HSE06 single point with band energies (8 atoms, 54 k-points, bands at 1 k-point): 11 s on 16 vCPUs (AMD EPYC).", "Our DFT code, r²SCAN single point with band energies (8 atoms, 108 k-points, bands at 4 k-points): 4 s on 4 vCPUs (AMD EPYC).", "Our DFT code, r²SCAN DFPT Γ-point phonons, permittivity and Born charges with their ground state (8 atoms, 5×5×5 k-mesh, 5×5×5 k-mesh for the density and further k-points of its own for the field's response): 39 s on 4 vCPUs (Intel Xeon 6975P-C).", "pydefect, finite-size charge corrections, 14 runs: 2 s each on 4 vCPUs (AMD EPYC), summing to 28 s.", "Its runs, timed or not, include those on the perfect crystal, and any on an element, but not those behind its hull of competing phases."]}}